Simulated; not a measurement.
{"material": "amorphous Zr₅₀Bi₃₀Ti₂₀ oxide", "nominal_atomic_percent": {"Bi": 10.53, "O": 64.91, "Ti": 7.02, "Zr": 17.54}, "how_its_cells_were_made": "The learned potential PET-MAD-S 1.6 cooled 6 melts of about 98 atoms (starting temperature 3800 to 4300 K) at 83 to 94 K/ps, with its pressure corrected to DFT's, to 45% of their starting temperature, and then to 300 K in a few ps. VASP, in r²SCAN+rVV10 without spin, then relaxed each glass's atoms and volume at 0 K. Springs kept the hot anions from pairing. So fast a quench leaves more disorder than a real glass has, and the composition may really crystallise or unmix.", "cell": "Number 3 of 5. One cell's values scatter about the glass's.", "atoms_in_the_cell": {"Bi": 10, "O": 63, "Ti": 7, "Zr": 17}, "structure": {"method": "A learned potential's quench, last relaxed in r²SCAN+rVV10 by our DFT code.", "cubic_cell_side_angstrom": 10.965, "positions_angstrom": {"Bi": [[4.46, 8.99, 5.41], [2.17, 9.72, 8.61], [6.0, 8.04, 1.93], [10.2, 2.84, 2.38], [5.46, 2.13, 3.45], [4.36, 1.03, 6.7], [10.69, 1.53, 6.37], [6.63, 10.02, 8.73], [7.56, 3.13, 5.84], [5.8, 2.59, 9.85]], "O": [[0.52, 8.36, 7.76], [8.6, 8.53, 9.1], [10.72, 4.31, 4.23], [5.09, 4.15, 2.55], [2.85, 5.28, 8.33], [10.57, 9.39, 5.2], [5.13, 9.56, 10.23], [9.05, 10.2, 2.82], [2.37, 8.46, 5.69], [0.25, 2.2, 8.37], [5.88, 1.08, 8.22], [5.35, 6.69, 9.41], [3.33, 5.83, 5.87], [3.7, 1.87, 2.08], [2.4, 10.57, 1.04], [3.82, 7.28, 3.29], [0.31, 0.4, 10.27], [3.31, 10.67, 4.55], [1.17, 1.84, 1.72], [9.46, 3.43, 6.68], [9.61, 0.14, 7.75], [7.89, 2.76, 9.27], [4.13, 10.01, 7.37], [7.54, 6.46, 0.68], [9.17, 7.2, 3.74], [8.03, 5.18, 5.39], [1.35, 5.65, 10.3], [5.9, 0.93, 0.43], [0.39, 5.3, 7.54], [7.77, 5.46, 8.56], [6.01, 6.88, 6.41], [0.93, 0.77, 4.33], [1.31, 9.5, 3.14], [6.84, 0.58, 2.82], [6.7, 8.76, 3.81], [9.27, 4.69, 1.49], [7.5, 3.29, 3.48], [7.54, 9.12, 0.79], [1.53, 10.87, 6.84], [2.68, 7.88, 0.23], [0.95, 6.96, 2.47], [2.56, 3.04, 7.29], [4.44, 9.65, 1.97], [5.36, 4.24, 7.91], [9.67, 6.3, 10.2], [2.17, 2.98, 10.57], [0.87, 4.43, 1.83], [2.72, 4.6, 3.47], [10.29, 3.64, 10.1], [7.92, 9.23, 6.04], [9.22, 1.6, 0.75], [6.9, 3.86, 0.44], [6.39, 6.18, 3.53], [4.79, 3.78, 5.34], [3.0, 7.78, 8.35], [3.82, 5.08, 0.45], [3.37, 0.7, 10.01], [5.91, 0.22, 5.41], [9.23, 7.12, 6.53], [8.01, 0.12, 9.99], [10.1, 8.04, 1.02], [0.73, 6.41, 5.18], [8.65, 1.28, 5.16]], "Ti": [[6.17, 5.94, 8.03], [1.09, 5.44, 3.66], [8.64, 7.77, 10.83], [3.76, 4.28, 6.91], [1.35, 10.0, 5.25], [4.4, 10.76, 0.34], [1.74, 1.13, 10.95]], "Zr": [[1.17, 3.93, 8.94], [10.02, 5.31, 5.98], [7.7, 10.62, 4.51], [0.03, 6.02, 0.72], [9.6, 1.51, 9.55], [3.4, 6.45, 9.98], [2.26, 0.52, 2.92], [9.61, 8.97, 7.33], [2.89, 3.74, 1.47], [7.86, 0.15, 1.12], [8.49, 4.57, 10.24], [7.21, 4.81, 2.17], [1.81, 6.79, 7.01], [7.63, 7.25, 5.12], [10.29, 8.65, 3.09], [2.68, 8.41, 2.08], [4.52, 5.45, 4.14]]}}, "density": {"method": "The volume that VASP's r²SCAN+rVV10 gave after the learned potential's quench.", "known_error": "It was 4% from the measured density (root mean square) in 45 oxide glasses and dense films.", "g_per_cm3": 6.28}, "thermal_conductivity": {"method": "Calculated by the harmonic theory of Allen and Feldman, in r²SCAN+rVV10 without spin, by our plane-wave PAW DFT code. That relaxed the cell's atoms again at its volume, to 0.003 eV/Å, and found its force constants by perturbation theory, at 500 eV and Γ. They were interpolated to 4×4×4 wavevectors, with the long-ranged forces of the Born charges. A mode's diffusivity sums its couplings to the others by the heat flux, and we gave that sum's delta function a Gaussian's standard deviation of 1.1 meV, which is four spacings of the lower half of the modes. The modes have Bose–Einstein statistics, and the structure is frozen at every temperature. Anharmonicity, the long free paths of sound waves, any electrons' heat and a film's interfaces are left out.", "known_error": "It usually reads low, and it failed its check on films. For about 55 bulk oxide glasses at room temperature, it gave a median 0.8 of the measured value, and 0.65 to 1.1 for eight in ten. About a quarter of those were measured as diffusivities, which we multiplied by our own heat capacities. For 19 oxide and nitride films the median was 0.8 too, but that range was 0.5 to 1.6, and it predicted the changes between one laboratory's films no better than assuming none. In–Zn and In–Ga–Zn oxides read 0.45 to 0.75, and no oxide of Hf or Zr could be checked. Other temperatures are nearly unchecked, and the cold values can be much lower still, as Si₃N₄'s was at 100 K.", "at_300_k_w_per_m_k": 0.782, "along_x_y_and_z_at_300_k_w_per_m_k": [0.81, 0.752, 0.784], "by_temperature_w_per_m_k": {"100 K": 0.375, "150 K": 0.53, "200 K": 0.644, "250 K": 0.725, "300 K": 0.782, "400 K": 0.852, "500 K": 0.891, "600 K": 0.914}}, "dielectric_response": {"method": "Perturbation theory in r²SCAN+rVV10 by our DFT code, on a shifted 2×2×2 mesh, with the ions' part from the harmonic modes at Γ. One soft mode can dominate that part in a cell.", "known_error": "These weren't themselves checked against measurements. In 356 oxide cells both constants were a median 2% above those of a method in VASP, whose static constant erred by about 25% against measured oxides. That one was 1.6 to 1.8 times too high for five of nine films with much La or Zr, and only 0.4 to 0.6 of the four highest measured constants, those of Nb₂O₅, SrTa₂O₆, LaLuO₃ and a bismuth borate.", "electronic_dielectric_constant": 5.0, "static_dielectric_constant": 26.3, "mean_born_charges_e": {"Bi": 4.29, "O": -2.63, "Ti": 4.5, "Zr": 5.36}}, "notes_on_the_results": {"remarks": ["One melt gave no relaxation. The relaxation stalled."]}, "run_times": ["r²SCAN+rVV10 relaxation, perturbation theory with a field and Allen–Feldman sums in our DFT code (97 atoms): 684 s on 16 vCPUs (AMD EPYC)."]}